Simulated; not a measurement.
{"material": "amorphous SiO₂/largely crystalline HfO₂ with an oxide layer of 75% Ba and 25% Ge", "family": "dipole layers between amorphous silica and largely crystalline hafnia", "design": {"dopant": "Ba", "codopant": "Ge", "share": 25}, "added_cations_1e14_per_cm2": {"Ba": 5.44, "Ge": 1.81}, "method": "Learned potentials made this structure. NEP89 quenched the two films, and PET-MAD relaxed them, and then, with every mass set to 25 u, melted the middle of the stack at 5000 K, held it at 3200 K for 4.5 ps, cooled it to 1400 K in 9 ps and then to 100 K, and relaxed it. r²SCAN at 500 eV (PAW, Γ point, dipole correction) then relaxed it for up to 12 steps, towards 0.12 eV/Å. Atoms tagged 0 stayed where the potentials put them, and those tagged 2 moved as one body. The undoped stacks' and crystalline oxides' values were calculated beforehand in the DFT code, with the same PAW files. A threshold shift is the vacuum step of a blank, which is the same stack with a layer of HfO₂, less this stack's.", "check_against_measurements": "This method missed its check: for six elements, differences between mean shifts were 0.32 V off, where 0.25 was allowed and predicting no change gives 0.44. That supports a large change's direction, and not its size. The other quantities are unchecked. No measured shift was compared for Ba. No measured shift was compared for Ge.", "limits": "There is no silicon channel, gate metal or fixed charge, and the layer was put at the interface by hand. The potentials have no explicit long-range electrostatics. PET-MAD's energies favour large dipoles more than r²SCAN's do, so it probably exaggerates differences between layers. The slab's free faces can set its gap. The melt's height is fixed by an assumed volume for each oxide, which the added thickness mostly repeats.", "note": "This is one small glass. Its step scatters from glass to glass by 0.6 to 1.2 V, depending on the layer, so only the mean of many is a prediction. A state's shares are as the DFT code divides it among the atoms, and another division would give other shares.", "zero_of_the_shifts": "The blank only adds HfO₂ to HfO₂, which should shift nothing, yet its vacuum step lies 0.26 ± 0.05 V from that of the stack with no layer, for an unknown cause. So the zero of these shifts is unsure by about that much, and those from the blank were mostly more negative than the measured ones.", "threshold_shift_of_all_cells_V": {"mean": -1.152, "standard_error": 0.093, "cells": 126, "mean_from_the_stack_with_no_layer": -0.889}, "r2SCAN": {"vacuum_step_hafnia_less_silica_eV": 0.348, "slab_gap_eV": 4.024, "highest_filled_state_shares": {"Si": 0.0, "O": 0.95, "Hf": 0.04, "Ba": 0.0, "Ge": 0.0}, "lowest_empty_state_shares": {"Si": 0.21, "O": 0.73, "Hf": 0.01, "Ba": 0.05, "Ge": 0.0}, "threshold_shift_V": -2.201, "largest_force_left_eV_per_angstrom": 0.086, "dopants": {"Ba": {"effective_coordination_number": 4.65, "oxygen_bond_angstrom": 2.654, "share_of_its_oxygens_on_Si": 0.5, "share_of_its_oxygens_on_Hf": 0.41}, "Ge": {"effective_coordination_number": 3.88, "oxygen_bond_angstrom": 1.763, "share_of_its_oxygens_on_Si": 0.0, "share_of_its_oxygens_on_Hf": 0.75}}, "Si_O_Si_bridges": 45, "oxygens_on_one_Si": 6, "O_O_bonds": 0}, "structure_from_the_learned_potentials": {"cell_angstrom": [10.5, 10.5, 29.0], "elements": "Si Si Si O O O O O Si O O O O O O O O O Si O Si O O O Si O O O O O Si O Si O O Si Si O Si Si Si O O O Si O O O Si O O Si O Si Si O O O O O O O O Si O O O Si Si O Si Si Hf O O Hf Hf O Hf O O O O O O Hf O Hf O Hf Hf O O Hf Hf O O O O Hf O O Hf O O O O Hf Hf Hf O Hf O O O O O Hf O O O O O Hf O Hf Hf O Hf O O O Hf O Hf O O O O O Hf O O O O O O Ba Ba O O Ge Ba O Ba O Ba O O O Ba Ge", "tags": "101000110010010110110100101010110101100011110110011011010001100101011000122122212221121222221212122211121121112211112121112121221111222221211121111111111111111111", "positions_angstrom": [[5.979, 9.329, 10.57], [5.356, 6.507, 5.625], [5.551, 1.54, 8.953], [4.18, 5.397, 5.464], [1.628, 4.806, 5.393], [1.114, 8.47, 7.559], [3.324, 1.028, 12.466], [3.74, 9.529, 14.22], [8.049, 5.33, 5.837], [6.78, 2.412, 8.29], [4.813, 2.447, 10.035], [6.089, 2.103, 5.773], [2.906, 4.525, 7.689], [0.354, 5.99, 14.047], [0.042, 10.028, 5.761], [7.596, 8.747, 14.012], [5.531, 4.091, 11.903], [6.75, 5.894, 5.032], [2.908, 5.571, 8.922], [4.918, 9.594, 11.737], [1.043, 8.726, 5.967], [10.39, 10.053, 12.354], [2.514, 9.02, 5.408], [9.442, 9.755, 8.093], [0.533, 1.706, 9.337], [4.476, 9.098, 7.312], [0.839, 1.959, 12.408], [7.927, 3.803, 6.346], [0.492, 7.473, 11.846], [8.487, 1.21, 6.542], [0.253, 4.699, 10.158], [1.936, 1.262, 10.096], [0.017, 8.71, 8.717], [10.406, 4.912, 11.701], [3.513, 2.834, 5.752], [2.249, 1.877, 11.603], [7.443, 7.862, 12.728], [0.571, 7.324, 5.307], [4.574, 1.642, 6.125], [4.758, 7.742, 8.145], [3.637, 9.93, 12.688], [8.721, 1.641, 12.894], [0.761, 9.254, 9.998], [7.331, 8.724, 11.249], [0.358, 5.767, 5.746], [0.621, 3.308, 9.486], [9.828, 1.241, 10.35], [5.62, 6.753, 7.208], [9.351, 6.058, 8.272], [1.492, 5.674, 9.71], [9.234, 4.982, 9.452], [4.083, 9.208, 5.731], [4.1, 5.054, 9.93], [10.24, 6.289, 12.645], [9.804, 0.37, 6.965], [9.597, 7.427, 9.065], [4.896, 7.964, 5.006], [0.142, 5.61, 7.367], [4.504, 1.344, 7.729], [5.504, 8.084, 9.541], [2.874, 3.373, 11.501], [0.369, 1.413, 7.669], [4.37, 0.25, 5.307], [4.349, 3.726, 10.926], [9.456, 5.36, 5.01], [4.705, 4.427, 15.171], [3.315, 7.041, 8.312], [9.929, 1.127, 12.031], [0.862, 8.994, 11.594], [8.207, 6.273, 7.158], [3.06, 4.377, 6.065], [7.349, 2.369, 6.754], [6.299, 7.572, 18.61], [9.901, 5.173, 23.938], [6.405, 7.98, 23.993], [8.143, 10.076, 19.878], [1.155, 9.131, 23.562], [9.903, 10.423, 23.939], [8.152, 3.881, 23.567], [6.125, 2.219, 16.379], [1.153, 7.661, 22.171], [1.152, 5.137, 21.98], [2.902, 5.174, 23.933], [2.937, 3.774, 20.029], [6.43, 1.029, 20.313], [2.903, 1.298, 22.463], [4.622, 1.052, 18.44], [8.155, 9.13, 23.566], [6.4, 2.731, 23.994], [6.402, 1.294, 22.468], [1.153, 3.881, 23.561], [8.151, 2.41, 22.18], [6.373, 3.735, 19.992], [2.904, 6.548, 22.463], [8.199, 4.772, 19.831], [4.662, 10.387, 21.981], [8.647, 6.715, 12.473], [2.904, 7.984, 23.989], [4.658, 5.138, 21.982], [4.654, 3.881, 23.564], [1.108, 3.446, 18.255], [2.909, 6.278, 20.368], [1.168, 10.127, 19.874], [8.154, 7.66, 22.177], [6.337, 9.013, 20.095], [6.658, 7.282, 16.53], [8.152, 5.134, 21.983], [2.895, 7.53, 18.796], [9.993, 7.552, 18.578], [2.876, 2.274, 18.645], [4.656, 7.662, 22.175], [9.901, 1.295, 22.466], [9.965, 8.987, 20.048], [8.235, 6.079, 18.244], [9.606, 7.5, 16.521], [6.404, 6.278, 20.242], [8.152, 10.385, 21.984], [6.46, 2.217, 18.561], [6.402, 5.171, 23.94], [8.119, 8.644, 18.4], [4.543, 6.264, 18.349], [9.893, 6.266, 20.261], [1.152, 10.387, 21.979], [9.894, 2.159, 18.411], [9.906, 7.983, 23.989], [4.642, 10.158, 19.87], [4.657, 9.131, 23.564], [1.151, 2.41, 22.172], [1.105, 4.828, 19.844], [10.063, 1.691, 16.476], [2.897, 8.99, 20.188], [9.909, 3.722, 20.077], [6.404, 6.545, 22.467], [4.654, 2.412, 22.174], [9.902, 6.546, 22.465], [6.404, 10.421, 23.942], [2.904, 10.424, 23.932], [8.035, 0.835, 18.295], [2.901, 2.734, 23.987], [4.567, 8.735, 18.261], [4.674, 4.906, 19.836], [2.89, 1.037, 20.352], [9.904, 2.733, 23.991], [1.343, 0.903, 18.334], [6.138, 6.904, 12.688], [3.062, 2.331, 16.456], [2.396, 9.149, 12.002], [7.054, 3.432, 13.949], [1.815, 0.117, 15.887], [4.663, 3.578, 18.114], [8.354, 5.019, 15.473], [4.623, 3.175, 16.318], [6.793, 5.79, 10.517], [9.911, 0.99, 20.207], [8.167, 10.223, 15.864], [1.256, 8.734, 18.197], [4.779, 7.056, 14.746], [8.195, 3.356, 18.284], [1.221, 6.215, 18.348], [6.096, 0.154, 9.621], [0.525, 4.203, 15.663], [8.209, 6.43, 16.41]]}, "structure_after_r2SCAN": {"cell_angstrom": [10.5, 10.5, 29.0], "elements": "Si Si Si O O O O O Si O O O O O O O O O Si O Si O O O Si O O O O O Si O Si O O Si Si O Si Si Si O O O Si O O O Si O O Si O Si Si O O O O O O O O Si O O O Si Si O Si Si Hf O O Hf Hf O Hf O O O O O O Hf O Hf O Hf Hf O O Hf Hf O O O O Hf O O Hf O O O O Hf Hf Hf O Hf O O O O O Hf O O O O O Hf O Hf Hf O Hf O O O Hf O Hf O O O O O Hf O O O O O O Ba Ba O O Ge Ba O Ba O Ba O O O Ba Ge", "tags": "101000110010010110110100101010110101100011110110011011010001100101011000122122212221121222221212122211121121112211112121112121221111222221211121111111111111111111", "positions_angstrom": [[6.034, 9.334, 10.532], [5.356, 6.507, 5.625], [5.558, 1.529, 8.948], [4.18, 5.397, 5.464], [1.628, 4.806, 5.393], [1.114, 8.47, 7.559], [3.243, 0.93, 12.446], [3.73, 9.413, 14.128], [8.049, 5.33, 5.837], [6.78, 2.412, 8.29], [4.809, 2.402, 10.046], [6.089, 2.103, 5.773], [2.906, 4.525, 7.689], [0.518, 6.13, 13.931], [0.042, 10.028, 5.761], [7.904, 8.762, 13.838], [5.599, 4.109, 11.817], [6.75, 5.894, 5.032], [2.911, 5.569, 8.92], [5.016, 9.665, 11.717], [1.043, 8.726, 5.967], [10.607, 10.071, 12.345], [2.514, 9.02, 5.408], [9.442, 9.755, 8.093], [0.55, 1.704, 9.327], [4.476, 9.098, 7.312], [0.836, 2.027, 12.363], [7.927, 3.803, 6.346], [0.467, 7.476, 11.676], [8.487, 1.21, 6.542], [0.26, 4.691, 10.148], [1.965, 1.294, 10.071], [0.017, 8.71, 8.717], [10.453, 4.883, 11.697], [3.513, 2.834, 5.752], [2.26, 1.875, 11.593], [7.541, 7.858, 12.633], [0.571, 7.324, 5.307], [4.574, 1.642, 6.125], [4.758, 7.742, 8.145], [3.668, 9.852, 12.614], [8.755, 1.503, 12.875], [0.791, 9.311, 9.946], [7.404, 8.719, 11.139], [0.358, 5.767, 5.746], [0.61, 3.307, 9.46], [9.86, 1.208, 10.338], [5.62, 6.753, 7.208], [9.351, 6.058, 8.272], [1.494, 5.667, 9.693], [9.24, 4.98, 9.446], [4.083, 9.208, 5.731], [4.099, 5.031, 9.912], [10.285, 6.314, 12.573], [9.804, 0.37, 6.965], [9.603, 7.427, 9.056], [4.896, 7.964, 5.006], [0.142, 5.61, 7.367], [4.504, 1.344, 7.729], [5.491, 8.089, 9.538], [2.935, 3.351, 11.546], [0.369, 1.413, 7.669], [4.37, 0.25, 5.307], [4.38, 3.712, 10.908], [9.456, 5.36, 5.01], [4.693, 4.304, 14.816], [3.315, 7.041, 8.312], [9.993, 1.088, 12.01], [0.962, 8.965, 11.518], [8.207, 6.273, 7.158], [3.06, 4.377, 6.065], [7.349, 2.369, 6.754], [6.291, 7.575, 18.243], [9.883, 5.148, 23.567], [6.386, 7.955, 23.622], [8.124, 10.056, 19.523], [1.137, 9.106, 23.191], [9.885, 10.398, 23.568], [8.134, 3.855, 23.196], [6.111, 2.144, 16.035], [1.135, 7.636, 21.801], [1.133, 5.112, 21.609], [2.884, 5.148, 23.563], [2.92, 3.76, 19.655], [6.407, 1.008, 19.95], [2.885, 1.272, 22.093], [4.601, 1.051, 18.094], [8.137, 9.105, 23.196], [6.382, 2.705, 23.623], [6.384, 1.269, 22.098], [1.134, 3.856, 23.191], [8.132, 2.384, 21.809], [6.333, 3.729, 19.642], [2.886, 6.522, 22.093], [8.173, 4.785, 19.456], [4.643, 10.361, 21.61], [8.677, 6.65, 12.342], [2.886, 7.958, 23.618], [4.64, 5.112, 21.611], [4.635, 3.856, 23.193], [1.089, 3.456, 17.885], [2.904, 6.26, 19.989], [1.149, 10.116, 19.518], [8.136, 7.635, 21.807], [6.311, 8.996, 19.737], [6.654, 7.248, 16.164], [8.134, 5.109, 21.613], [2.884, 7.533, 18.434], [9.988, 7.553, 18.218], [2.838, 2.254, 18.289], [4.638, 7.636, 21.805], [9.883, 1.27, 22.096], [9.953, 8.978, 19.684], [8.277, 6.084, 17.86], [9.64, 7.573, 16.186], [6.397, 6.262, 19.845], [8.134, 10.36, 21.613], [6.432, 2.215, 18.245], [6.384, 5.146, 23.57], [8.092, 8.643, 18.05], [4.515, 6.253, 17.945], [9.875, 6.248, 19.894], [1.133, 10.361, 21.609], [9.855, 2.172, 18.103], [9.888, 7.958, 23.619], [4.621, 10.14, 19.507], [4.639, 9.106, 23.194], [1.133, 2.385, 21.802], [1.09, 4.83, 19.476], [10.0, 1.746, 16.134], [2.882, 8.971, 19.83], [9.887, 3.712, 19.696], [6.386, 6.52, 22.097], [4.636, 2.386, 21.804], [9.884, 6.521, 22.095], [6.385, 10.396, 23.572], [2.886, 10.398, 23.562], [8.035, 0.858, 17.975], [2.883, 2.708, 23.617], [4.556, 8.735, 17.89], [4.644, 4.901, 19.456], [2.858, 1.017, 19.975], [9.885, 2.708, 23.62], [1.276, 0.916, 17.985], [6.181, 6.99, 12.635], [3.012, 2.254, 16.095], [2.532, 8.999, 11.823], [7.131, 3.445, 13.833], [1.62, 0.013, 15.599], [4.636, 3.557, 17.734], [8.463, 5.101, 15.102], [4.582, 3.061, 15.974], [6.796, 5.816, 10.485], [9.895, 0.978, 19.865], [8.035, 10.507, 15.494], [1.257, 8.754, 17.826], [4.65, 6.905, 14.638], [8.148, 3.372, 17.924], [1.215, 6.224, 17.989], [6.14, 0.14, 9.557], [0.582, 4.088, 15.332], [8.258, 6.51, 16.041]]}, "run_times": ["melt and quench of 2 cells with the learned potential PET-MAD, 64 runs (162 atoms): 2,371 to 5,927 s each on 4 vCPUs (AMD EPYC, Intel Xeon).", "r²SCAN relaxation, 126 runs (162 atoms): 121 to 983 s each on 16 vCPUs (AMD EPYC, Intel Xeon).", "HSE06 single point, 4 runs (162 atoms): 377 to 1,024 s each on 16 vCPUs (AMD EPYC, Intel Xeon).", "r²SCAN relaxation (162 atoms): 635 s on 16 vCPUs (AMD EPYC)."]}